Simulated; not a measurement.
{"formula": "GdFe2", "space_group": "Fd-3m", "property": "surface energy and work function", "of": {"face": "(1 1 0)", "terminations": ["GdFe, with Fe at 1.30 Å beneath it as cut", "Fe, with GdFe at 1.30 Å beneath it as cut"]}, "method": {"name": "r²SCAN on a slab", "program": "dft", "known_error": "In our r²SCAN tests on four faces of Fe and Ni, work functions were 0.25 to 1.0 eV too low, and Fe's mean surface energy matched measurement; other magnets' are untested."}, "notes": ["The slab was started in the crystal's magnetic order, and no other was tried at the face.", "The surface stress is rough: in our test on one face of a metal, it went from 0.8 to 1.9 N/m with the mesh and the thickness.", "The moments are sizes, for each element's outermost atoms, however deep those lie. Each is within a sphere whose radius is about 0.4 of its atom's shortest bond, so a change in that bond at the face changes the value by that alone.", "The cut breaks 36.3 Gd–Fe (3.06 Å), 15.6 Fe–Fe (2.61 Å) and 5.2 Gd–Gd (3.20 Å) bonds per nm², for the two new faces together.", "The slab's two sides differ, so its energy and stress are their means, and any pair of numbers is in the order of the terminations.", "The slab is bare and stoichiometric. A learned potential (PET-OMat, with Tb for Gd) chose its cut and starting positions, from which r²SCAN relaxed it, with its middle held. A reconstruction may have been missed, and no other thickness was tried.", "The remaining notes are on the crystal's structure and ground state.", "r²SCAN puts the magnetic metals Cr, Fe and Co too low in energy beside many of their compounds, so one that has been made can seem unstable, most of all where that element is among its competing phases.", "r²SCAN can give a metal moments that are too large, or that the real one lacks, and can choose the wrong order."], "structure": {"origin_choice": 2, "cell": {"a": 7.383}, "sites": [["Gd", "8a", 0.125, 0.125, 0.125], ["Fe", "16d", 0.5, 0.5, 0.5]], "relaxed_in": "r²SCAN", "starting_structure": "a calculated one from the Materials Project", "slab": {"atoms": 24, "thickness_A": 10.4, "surface_cell": {"a": 5.22, "b": 7.38, "gamma": 90.0}}}, "values": {"mean_surface_energy_J_per_m2": 1.61, "work_function_eV": [3.12, 3.83], "mean_tensile_surface_stress_averaged_over_directions_N_per_m": 0.8, "outer_atoms_move_out_from_slab_middle_A": [{"Fe": -0.18, "Gd": 0.11}, {"Fe": -0.21}], "moment_within_spheres_of_topmost_atoms_μB": [{"Fe": 2.85, "Gd": 7.58}, {"Fe": 2.91, "Gd": 7.5}], "their_moment_within_spheres_in_the_crystal_μB": [{"Fe": 2.64, "Gd": 7.62}, {"Fe": 2.64, "Gd": 7.62}]}, "ground_state": {"method": "r²SCAN", "program": "dft", "energy_above_hull_meV_per_atom": 8, "magnetic_order": "ferrimagnetic"}, "notes_on_the_results": {"notes": ["Another cut of this face gives 1.55 J/m²."]}, "run_times": {"this_property": ["The learned potential PET-OMat, first guess at the structure, which DFT may not use (6 atoms): 7 s on 4 vCPUs (AMD EPYC).", "The learned potential PET-OMat, screening and relaxations of candidate slabs, 3 runs (at most 96 atoms): from 27 s (1 face) to 2.3 min (7 faces) on 16 vCPUs (AMD EPYC), summing to 3.3 min.", "r²SCAN relaxation in a fixed cell, 7 runs (spin-polarised, cell with vacuum): from 32 s (18 atoms, 49 k-points, 4 steps) to 3.1 min (48 atoms, 20 k-points, 5 steps) on 16 vCPUs (AMD EPYC), summing to 12 min.", "r²SCAN single point, 11 runs (spin-polarised): from 42 s (18 atoms, 121 k-points, cell with vacuum) to 5.0 min (48 atoms, 48 k-points, cell with vacuum) on 16 vCPUs, summing to 23 min.", "r²SCAN single point, 3 runs (6 atoms, spin-polarised): from 96 s (1,936 k-points) to 3.2 min (2,200 k-points) on 4 vCPUs (AMD EPYC), summing to 6.6 min.", "Together these used 11 vCPU-hours.", "These runs were for 7 cuts of its faces together."]}}